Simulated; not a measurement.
{"material": "amorphous Zr₅₀Bi₂₅W₂₅ oxide", "nominal_atomic_percent": {"Bi": 8.0, "O": 68.0, "W": 8.0, "Zr": 16.0}, "how_its_cells_were_made": "The learned potential PET-MAD-S 1.6 cooled 6 melts of about 100 atoms (starting temperature 4100 to 4500 K) at 91 to 99 K/ps, with its pressure corrected to DFT's, to 45% of their starting temperature, and then to 300 K in a few ps. VASP, in r²SCAN+rVV10 without spin, then relaxed each glass's atoms and volume at 0 K. Springs kept the hot anions from pairing. So fast a quench leaves more disorder than a real glass has, and the composition may really crystallise or unmix.", "cell": "Number 6 of 6. One cell's values scatter about the glass's.", "atoms_in_the_cell": {"Bi": 8, "O": 68, "W": 8, "Zr": 16}, "structure": {"method": "A learned potential's quench, last relaxed in r²SCAN+rVV10 by our DFT code.", "cubic_cell_side_angstrom": 11.205, "positions_angstrom": {"Bi": [[8.25, 10.04, 5.89], [4.87, 0.13, 1.0], [6.43, 3.98, 7.66], [8.98, 2.19, 0.77], [9.09, 4.94, 9.61], [0.72, 0.52, 11.16], [5.45, 0.76, 7.64], [9.88, 7.71, 3.19]], "O": [[2.42, 5.81, 4.81], [10.47, 4.99, 7.46], [1.87, 10.8, 3.09], [11.08, 6.1, 2.05], [2.04, 7.8, 0.28], [3.5, 1.53, 1.7], [8.1, 0.73, 4.64], [1.97, 4.86, 1.77], [1.4, 8.07, 8.78], [8.52, 3.23, 8.34], [3.12, 3.47, 3.78], [1.15, 8.52, 3.72], [4.49, 4.05, 1.5], [9.79, 8.68, 1.33], [1.74, 10.62, 9.08], [10.77, 11.12, 7.85], [6.18, 2.05, 5.99], [3.27, 1.67, 7.86], [4.38, 9.71, 2.42], [9.84, 8.38, 8.26], [6.08, 10.44, 5.3], [7.23, 4.36, 1.24], [1.18, 2.41, 1.88], [8.34, 6.23, 2.69], [10.46, 5.1, 4.97], [6.37, 0.1, 2.76], [4.12, 9.49, 8.25], [5.93, 2.33, 8.77], [4.16, 3.5, 10.29], [10.39, 3.81, 0.76], [8.23, 6.02, 7.9], [4.84, 8.26, 10.32], [9.37, 7.49, 5.8], [4.84, 5.01, 5.23], [3.74, 7.13, 6.9], [1.99, 2.02, 10.36], [10.06, 1.39, 10.21], [9.22, 3.3, 3.21], [6.45, 8.8, 7.5], [5.42, 7.95, 4.72], [6.58, 8.2, 1.62], [10.74, 10.69, 4.62], [1.97, 4.37, 6.89], [5.87, 10.87, 9.7], [10.0, 2.12, 6.17], [8.12, 9.09, 3.87], [10.84, 9.73, 10.17], [7.61, 8.88, 10.02], [0.73, 2.43, 7.91], [2.87, 10.19, 0.3], [6.39, 2.76, 3.43], [1.74, 0.74, 5.42], [8.13, 6.59, 11.17], [10.64, 6.66, 10.36], [5.47, 5.98, 0.26], [0.45, 2.74, 4.23], [7.84, 4.97, 5.43], [10.02, 0.95, 2.11], [3.38, 7.15, 2.57], [6.21, 2.14, 0.34], [4.15, 4.54, 7.84], [1.81, 4.66, 10.3], [3.08, 9.7, 5.3], [4.33, 1.04, 4.28], [7.86, 0.36, 7.65], [5.9, 5.73, 2.9], [0.89, 9.53, 6.58], [6.76, 4.51, 9.84]], "W": [[6.02, 9.15, 9.27], [5.72, 3.81, 0.04], [3.46, 5.48, 6.24], [1.31, 10.02, 4.72], [9.21, 5.83, 6.31], [6.84, 6.46, 1.27], [0.11, 9.31, 8.36], [6.1, 1.22, 4.32]], "Zr": [[2.69, 3.25, 0.72], [2.39, 1.73, 3.55], [9.92, 1.36, 4.09], [9.47, 8.25, 10.7], [3.84, 5.3, 3.16], [4.65, 8.88, 6.25], [7.54, 4.48, 3.44], [2.58, 3.43, 8.76], [1.6, 0.68, 7.44], [2.63, 8.85, 2.06], [1.0, 6.1, 0.29], [2.88, 9.01, 9.86], [9.4, 1.47, 8.11], [11.18, 4.12, 2.58], [0.18, 3.63, 6.15], [6.18, 9.21, 3.41]]}}, "density": {"method": "The volume that VASP's r²SCAN+rVV10 gave after the learned potential's quench.", "known_error": "It was 4% from the measured density (root mean square) in 45 oxide glasses and dense films.", "g_per_cm3": 6.72}, "thermal_conductivity": {"method": "Calculated by the harmonic theory of Allen and Feldman, in r²SCAN+rVV10 without spin, by our plane-wave PAW DFT code. That relaxed the cell's atoms again at its volume, to 0.003 eV/Å, and found its force constants by perturbation theory, at 500 eV and Γ. They were interpolated to 4×4×4 wavevectors, with the long-ranged forces of the Born charges. A mode's diffusivity sums its couplings to the others by the heat flux, and we gave that sum's delta function a Gaussian's standard deviation of 1 meV, which is four spacings of the lower half of the modes. The modes have Bose–Einstein statistics, and the structure is frozen at every temperature. Anharmonicity, the long free paths of sound waves, any electrons' heat and a film's interfaces are left out.", "known_error": "It usually reads low, and it failed its check on films. For about 55 bulk oxide glasses at room temperature, it gave a median 0.8 of the measured value, and 0.65 to 1.1 for eight in ten. About a quarter of those were measured as diffusivities, which we multiplied by our own heat capacities. For 19 oxide and nitride films the median was 0.8 too, but that range was 0.5 to 1.6, and it predicted the changes between one laboratory's films no better than assuming none. In–Zn and In–Ga–Zn oxides read 0.45 to 0.75, and no oxide of Hf or Zr could be checked. Other temperatures are nearly unchecked, and the cold values can be much lower still, as Si₃N₄'s was at 100 K.", "at_300_k_w_per_m_k": 0.724, "along_x_y_and_z_at_300_k_w_per_m_k": [0.697, 0.67, 0.806], "by_temperature_w_per_m_k": {"100 K": 0.36, "150 K": 0.498, "200 K": 0.599, "250 K": 0.672, "300 K": 0.724, "400 K": 0.791, "500 K": 0.829, "600 K": 0.852}}, "dielectric_response": {"method": "Perturbation theory in r²SCAN+rVV10 by our DFT code, on a shifted 2×2×2 mesh, with the ions' part from the harmonic modes at Γ. One soft mode can dominate that part in a cell.", "known_error": "These weren't themselves checked against measurements. In 356 oxide cells both constants were a median 2% above those of a method in VASP, whose static constant erred by about 25% against measured oxides. That one was 1.6 to 1.8 times too high for five of nine films with much La or Zr, and only 0.4 to 0.6 of the four highest measured constants, those of Nb₂O₅, SrTa₂O₆, LaLuO₃ and a bismuth borate.", "electronic_dielectric_constant": 4.71, "static_dielectric_constant": 35.6, "mean_born_charges_e": {"Bi": 4.4, "O": -2.49, "W": 6.18, "Zr": 5.31}}, "run_times": ["r²SCAN+rVV10 relaxation, perturbation theory with a field and Allen–Feldman sums in our DFT code (100 atoms): 608 s on 16 vCPUs (AMD EPYC)."]}